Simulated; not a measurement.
{"material": "amorphous B₂Hf₂O₇ on InAs", "family": "amorphous insulators on silicon, germanium and other cubic channels", "design": {"channel": "InAs", "host": "B", "guest": "Hf", "share": 0.5, "nitrogen": 0}, "what": "one periodic stack of amorphous B₂Hf₂O₇ and InAs(001), with two interfaces", "formula": "Hf30In48As40B30O117", "method": "A stack is periodic, with two abrupt interfaces on InAs(001), and has no native oxide, interlayer, hydrogen or fixed charge. Both of the channel's faces end in In. The insulator has just enough extra anions to take the electrons of the faces' cut bonds. The insulator was melted and quenched between the faces by the learned potential PET-MAD, with every mass set to 25 u, under restraints that keep the channel whole, its back bonds free of anions, the anions apart and the film unpolarised. Then r²SCAN relaxed it for up to about eight steps at one k-point, with the channel's inner planes held, and lined up the two sides by the potentials at their atoms. The insulator's edges are medians over 6 cells of the glass alone, which PET-MAD quenched and r²SCAN relaxed. They are from PBE0 with 1/ε∞ of exact exchange, in one snapshot of PET-MAD's zero-point and 300 K vibrations. The channel's edges are HSE06's at r²SCAN's lattice, with the valence edge raised as spin–orbit coupling raises r²SCAN's. The code is our DFT code, but for the channel's lattice and spin–orbit shift and the glass's ε∞, which are VASP's.", "check_against_measurements": {"summary": "This method failed its check, against internal photoemission from one group on 12 channels and photoemission from seven groups on silicon. Between channels, a change in the insulator's conduction edge over the channel's valence edge was 0.68 eV off (root mean square), where 0.5 was allowed and predicting no change gives 0.70. A change of insulator was 0.69 eV off for electrons, against 0.64, and 0.87 for holes, against 0.92. Without silica, both were about twice as far off as predicting no change. Against internal photoemission, the conduction edges of insulators other than silica lay 0.5 eV too low on silicon, on average, and 0.5 eV too high on germanium. Barriers for holes were 0.7 eV too high on average, and Al₂O₃'s and HfO₂'s on silicon 0.9 to 2.3 eV too high. Nine of the alloy channels weren't compared, SiGe among them. The channel's gap, which the barrier for electrons subtracts, is unchecked, as are the density, the permittivity and the bonds.", "properties": {}}, "caveats": ["The potential feels no long-range field, and it sets where the ions near the interface end up, and so the interface's dipole. Melting eight pairs again in r²SCAN moved their mean barriers by up to 0.7 eV, and the standard errors leave that out.", "A stack has a gap if r²SCAN gives it over 0.3 eV at its one k-point. The others are averaged in, and the mean is unsound if they are the majority.", "By our own rule, a cell is partly crystallised if its cations' strongest Bragg peak is over half a perfect crystal's. Glassy ones have 0.15 to 0.4 of it, and some lie between.", "The hybrid's gaps of these glasses can miss those of real films by about 2 eV either way. Silica's is 9.9 eV against a measured 8.9 (Afanas'ev and Stesmans, 2000)."], "this_stack": {"electron_barrier_ev": 3.789, "hole_barrier_ev": 3.298, "r2scan_gap_at_one_k_point_ev": 1.18}, "mean_of_all_stacks": {"electron_barrier_ev": 4.048, "hole_barrier_ev": 3.04, "percent_with_a_gap": 100.0}, "partly_crystallised": false, "strongest_bragg_peak_of_the_cations": 0.116, "mean_atom_of_the_channel_faces": {"bonds_to_insulator_anions": 2.625, "bonds_to_insulator_cations": 0.062, "bonds_along_the_face": 0.0, "share_with_under_four_bonds": 0.0}, "largest_force_left_ev_angstrom": 0.217, "quench_ps": 14.1, "structure_from_learned_potential": {"lattice_angstrom": [[12.219, 0.0, 0.0], [0.0, 12.219, 0.0], [0.0, 0.0, 33.613]], "sites_fractional": [["In", 0.0228, 0.9965, 0.4532], ["In", 0.2472, 0.2305, 0.4528], ["In", 0.0451, 0.5557, 0.4542], ["In", 0.2972, 0.7606, 0.453], ["In", 0.509, 0.9747, 0.4354], ["In", 0.7271, 0.2046, 0.4509], ["In", 0.5121, 0.4902, 0.4752], ["In", 0.7613, 0.784, 0.442], ["As", 0.1337, 0.3851, 0.4144], ["As", 0.378, 0.1233, 0.405], ["As", 0.1481, 0.876, 0.407], ["As", 0.3941, 0.6048, 0.4119], ["As", 0.6238, 0.3737, 0.4184], ["As", 0.8909, 0.1253, 0.4086], ["As", 0.6369, 0.8693, 0.3885], ["As", 0.881, 0.6282, 0.4107], ["In", 0.0064, 0.26, 0.3646], ["In", 0.2516, 0.0041, 0.3601], ["In", 0.0087, 0.7582, 0.3639], ["In", 0.2573, 0.5036, 0.3643], ["In", 0.5044, 0.2573, 0.3644], ["In", 0.7672, 0.0159, 0.3591], ["In", 0.4892, 0.7352, 0.3612], ["In", 0.7487, 0.4974, 0.3662], ["As", 0.125, 0.125, 0.3181], ["As", 0.375, 0.375, 0.3181], ["As", 0.125, 0.625, 0.3181], ["As", 0.375, 0.875, 0.3181], ["As", 0.625, 0.125, 0.3181], ["As", 0.875, 0.375, 0.3181], ["As", 0.625, 0.625, 0.3181], ["As", 0.875, 0.875, 0.3181], ["In", 0.0, 0.0, 0.2726], ["In", 0.25, 0.25, 0.2726], ["In", 0.0, 0.5, 0.2726], ["In", 0.25, 0.75, 0.2726], ["In", 0.5, 0.0, 0.2726], ["In", 0.75, 0.25, 0.2726], ["In", 0.5, 0.5, 0.2726], ["In", 0.75, 0.75, 0.2726], ["As", 0.125, 0.375, 0.2272], ["As", 0.375, 0.125, 0.2272], ["As", 0.125, 0.875, 0.2272], ["As", 0.375, 0.625, 0.2272], ["As", 0.625, 0.375, 0.2272], ["As", 0.875, 0.125, 0.2272], ["As", 0.625, 0.875, 0.2272], ["As", 0.875, 0.625, 0.2272], ["In", 0.0, 0.25, 0.1818], ["In", 0.25, 0.0, 0.1818], ["In", 0.0, 0.75, 0.1818], ["In", 0.25, 0.5, 0.1818], ["In", 0.5, 0.25, 0.1818], ["In", 0.75, 0.0, 0.1818], ["In", 0.5, 0.75, 0.1818], ["In", 0.75, 0.5, 0.1818], ["As", 0.125, 0.125, 0.1363], ["As", 0.375, 0.375, 0.1363], ["As", 0.125, 0.625, 0.1363], ["As", 0.375, 0.875, 0.1363], ["As", 0.625, 0.125, 0.1363], ["As", 0.875, 0.375, 0.1363], ["As", 0.625, 0.625, 0.1363], ["As", 0.875, 0.875, 0.1363], ["In", 0.0028, 0.9942, 0.0924], ["In", 0.2589, 0.2428, 0.0928], ["In", 0.9922, 0.5048, 0.0905], ["In", 0.2547, 0.7463, 0.0938], ["In", 0.5028, 0.9938, 0.0887], ["In", 0.7486, 0.2517, 0.0902], ["In", 0.4989, 0.5054, 0.088], ["In", 0.7518, 0.7442, 0.0868], ["As", 0.1277, 0.3714, 0.0534], ["As", 0.3636, 0.1108, 0.0452], ["As", 0.1236, 0.8599, 0.0497], ["As", 0.3802, 0.6462, 0.0434], ["As", 0.6245, 0.3764, 0.0425], ["As", 0.8803, 0.1194, 0.0484], ["As", 0.6166, 0.8606, 0.0408], ["As", 0.8839, 0.6255, 0.0376], ["In", 0.0288, 0.2304, 0.0086], ["In", 0.2453, 0.9655, 0.9993], ["In", 0.0278, 0.7535, 0.9903], ["In", 0.2357, 0.5167, 0.0138], ["In", 0.4987, 0.2319, 0.0051], ["In", 0.734, 0.0143, 0.0078], ["In", 0.4861, 0.7621, 0.9825], ["In", 0.7866, 0.4623, 0.9991], ["O", 0.694, 0.392, 0.6023], ["O", 0.0908, 0.5874, 0.6207], ["O", 0.9765, 0.3601, 0.6087], ["O", 0.6301, 0.7059, 0.7098], ["Hf", 0.2834, 0.9983, 0.7018], ["O", 0.4997, 0.2648, 0.6042], ["O", 0.9145, 0.3481, 0.9883], ["B", 0.3325, 0.925, 0.5225], ["O", 0.9501, 0.2772, 0.8277], ["O", 0.4146, 0.6963, 0.7774], ["B", 0.9579, 0.5168, 0.8825], ["B", 0.3269, 0.3674, 0.9517], ["O", 0.5092, 0.0089, 0.9232], ["O", 0.8968, 0.3549, 0.7665], ["Hf", 0.8089, 0.7512, 0.5651], ["Hf", 0.3414, 0.5801, 0.5528], ["O", 0.9869, 0.3461, 0.6943], ["O", 0.8964, 0.6926, 0.7724], ["Hf", 0.1445, 0.5374, 0.9187], ["O", 0.7733, 0.5705, 0.8028], ["O", 0.7944, 0.5636, 0.7326], ["B", 0.8102, 0.6018, 0.8406], ["B", 0.0869, 0.1021, 0.9454], ["O", 0.3543, 0.2304, 0.5016], ["O", 0.0539, 0.3776, 0.5278], ["O", 0.3758, 0.4522, 0.5134], ["Hf", 0.6245, 0.3028, 0.6434], ["Hf", 0.3078, 0.4507, 0.7192], ["O", 0.0795, 0.7539, 0.7815], ["O", 0.328, 0.9278, 0.6513], ["O", 0.6331, 0.0641, 0.4634], ["B", 0.128, 0.9134, 0.9207], ["B", 0.855, 0.7933, 0.8698], ["B", 0.1177, 0.002, 0.7569], ["Hf", 0.8334, 0.3977, 0.7157], ["B", 0.4066, 0.9778, 0.6303], ["B", 0.8759, 0.1563, 0.5303], ["O", 0.7334, 0.7684, 0.6312], ["O", 0.0932, 0.021, 0.9169], ["O", 0.7929, 0.1702, 0.9408], ["O", 0.1853, 0.9148, 0.7439], ["Hf", 0.5572, 0.0936, 0.5931], ["O", 0.4906, 0.2112, 0.6767], ["O", 0.6093, 0.6009, 0.6267], ["O", 0.1926, 0.6858, 0.5691], ["Hf", 0.4402, 0.5511, 0.642], ["Hf", 0.742, 0.6323, 0.6768], ["O", 0.4071, 0.2863, 0.9392], ["O", 0.6305, 0.0846, 0.7994], ["O", 0.6456, 0.5719, 0.8839], ["Hf", 0.6363, 0.5127, 0.5676], ["B", 0.9188, 0.8686, 0.5102], ["O", 0.3973, 0.0828, 0.616], ["O", 0.425, 0.6715, 0.8484], ["O", 0.2076, 0.3022, 0.7234], ["O", 0.0341, 0.5975, 0.877], ["O", 0.1177, 0.0808, 0.7278], ["O", 0.4614, 0.6898, 0.5755], ["O", 0.141, 0.0976, 0.9812], ["O", 0.6878, 0.074, 0.8671], ["O", 0.5825, 0.6059, 0.5123], ["O", 0.8675, 0.9003, 0.4705], ["B", 0.1006, 0.4766, 0.5333], ["Hf", 0.8664, 0.2365, 0.6236], ["B", 0.0026, 0.6924, 0.7614], ["O", 0.8092, 0.7076, 0.8496], ["B", 0.4398, 0.6297, 0.8112], ["B", 0.4167, 0.9548, 0.9315], ["O", 0.8168, 0.8196, 0.9058], ["O", 0.5869, 0.2593, 0.9104], ["O", 0.2503, 0.8155, 0.8234], ["O", 0.3592, 0.4021, 0.6616], ["O", 0.9916, 0.4342, 0.9074], ["O", 0.8789, 0.1858, 0.5684], ["O", 0.9298, 0.7495, 0.5202], ["B", 0.174, 0.3416, 0.7609], ["O", 0.5768, 0.1575, 0.7372], ["O", 0.6539, 0.3942, 0.7396], ["Hf", 0.7153, 0.981, 0.5082], ["O", 0.3656, 0.6745, 0.506], ["B", 0.8461, 0.2518, 0.8411], ["Hf", 0.4714, 0.72, 0.716], ["B", 0.6999, 0.1125, 0.8304], ["O", 0.1596, 0.3111, 0.6403], ["O", 0.8676, 0.7366, 0.6778], ["O", 0.6537, 0.8359, 0.4875], ["O", 0.2489, 0.4092, 0.9271], ["O", 0.9, 0.8508, 0.9693], ["O", 0.0323, 0.6245, 0.7303], ["O", 0.3946, 0.9169, 0.9715], ["B", 0.9759, 0.3123, 0.7907], ["O", 0.0255, 0.1951, 0.9407], ["O", 0.9675, 0.1286, 0.5084], ["O", 0.6904, 0.1618, 0.62], ["O", 0.8129, 0.2976, 0.876], ["O", 0.2417, 0.1351, 0.6679], ["O", 0.1186, 0.5994, 0.9722], ["B", 0.4952, 0.3197, 0.9165], ["O", 0.7861, 0.18, 0.8192], ["O", 0.8642, 0.5065, 0.6661], ["Hf", 0.8876, 0.2938, 0.9323], ["O", 0.4201, 0.8869, 0.5424], ["O", 0.2425, 0.8621, 0.5112], ["Hf", 0.1083, 0.7558, 0.5211], ["O", 0.0825, 0.3015, 0.7782], ["B", 0.3862, 0.1303, 0.5182], ["O", 0.4644, 0.3922, 0.7341], ["O", 0.0306, 0.906, 0.5093], ["O", 0.6443, 0.7852, 0.5607], ["O", 0.5851, 0.3881, 0.5277], ["O", 0.4458, 0.8407, 0.4646], ["O", 0.3368, 0.9335, 0.9037], ["O", 0.4497, 0.7554, 0.9171], ["O", 0.1325, 0.1249, 0.4785], ["O", 0.9328, 0.8523, 0.8498], ["Hf", 0.3409, 0.2471, 0.6388], ["O", 0.5126, 0.9361, 0.6224], ["Hf", 0.5036, 0.5997, 0.9063], ["O", 0.775, 0.5948, 0.563], ["O", 0.6132, 0.1215, 0.9846], ["O", 0.1241, 0.1739, 0.5489], ["O", 0.1468, 0.8624, 0.9561], ["O", 0.2562, 0.6412, 0.9018], ["O", 0.29, 0.5911, 0.617], ["O", 0.2275, 0.631, 0.7389], ["Hf", 0.1323, 0.3142, 0.578], ["O", 0.4764, 0.527, 0.8043], ["Hf", 0.0788, 0.8652, 0.8296], ["Hf", 0.6527, 0.0938, 0.9244], ["Hf", 0.2612, 0.7738, 0.7669], ["Hf", 0.4414, 0.3269, 0.5481], ["O", 0.4749, 0.1504, 0.5423], ["Hf", 0.6795, 0.4121, 0.8882], ["O", 0.6655, 0.3844, 0.831], ["O", 0.3327, 0.0361, 0.5099], ["O", 0.5774, 0.4426, 0.6769], ["O", 0.1425, 0.8547, 0.8857], ["B", 0.8245, 0.8751, 0.9414], ["O", 0.4096, 0.5752, 0.7025], ["O", 0.9758, 0.1534, 0.6514], ["O", 0.855, 0.5188, 0.8641], ["O", 0.1345, 0.703, 0.4666], ["O", 0.0656, 0.5712, 0.5162], ["O", 0.9142, 0.7892, 0.6095], ["O", 0.2386, 0.4247, 0.7734], ["Hf", 0.0973, 0.2121, 0.6861], ["O", 0.7731, 0.294, 0.6738], ["B", 0.8192, 0.6099, 0.7691], ["O", 0.3408, 0.3962, 0.9897], ["B", 0.8491, 0.7759, 0.641], ["B", 0.1357, 0.5912, 0.7212], ["O", 0.7449, 0.9544, 0.9482], ["O", 0.1917, 0.4723, 0.5586], ["O", 0.409, 0.078, 0.7198], ["O", 0.8422, 0.9112, 0.5396], ["O", 0.634, 0.0054, 0.5552], ["B", 0.5628, 0.4096, 0.7156], ["O", 0.7806, 0.1451, 0.5086], ["O", 0.075, 0.996, 0.7938], ["O", 0.5079, 0.2368, 0.7964], ["Hf", 0.5626, 0.77, 0.6127], ["Hf", 0.0208, 0.4658, 0.6525], ["B", 0.5697, 0.1573, 0.7787], ["O", 0.1521, 0.5093, 0.6941], ["O", 0.4545, 0.723, 0.656], ["Hf", 0.3164, 0.7821, 0.8818], ["B", 0.1851, 0.6228, 0.6044], ["O", 0.7649, 0.4172, 0.9395], ["O", 0.5407, 0.6098, 0.9621], ["O", 0.2992, 0.288, 0.5824], ["Hf", 0.5559, 0.39, 0.7918], ["O", 0.4587, 0.4772, 0.585], ["Hf", 0.5134, 0.7643, 0.517], ["B", 0.4914, 0.151, 0.7116], ["O", 0.5011, 0.4246, 0.9012], ["O", 0.3645, 0.8436, 0.7255], ["B", 0.0788, 0.1452, 0.5142]]}, "structure_after_r2scan": {"lattice_angstrom": [[12.219, 0.0, 0.0], [0.0, 12.219, 0.0], [0.0, 0.0, 33.613]], "sites_fractional": [["In", 0.0162, 0.9989, 0.4527], ["In", 0.2383, 0.2303, 0.4531], ["In", 0.0369, 0.5544, 0.4545], ["In", 0.2928, 0.76, 0.4546], ["In", 0.4979, 0.976, 0.4372], ["In", 0.7201, 0.2009, 0.4523], ["In", 0.4993, 0.4874, 0.4776], ["In", 0.7601, 0.7837, 0.4451], ["As", 0.1287, 0.3855, 0.4148], ["As", 0.3717, 0.1242, 0.4057], ["As", 0.1449, 0.8764, 0.4084], ["As", 0.3924, 0.6054, 0.4132], ["As", 0.6179, 0.372, 0.4205], ["As", 0.8841, 0.1264, 0.4089], ["As", 0.6315, 0.869, 0.3927], ["As", 0.8761, 0.6297, 0.4109], ["In", 0.0039, 0.2581, 0.3648], ["In", 0.2488, 0.0012, 0.3603], ["In", 0.0075, 0.7574, 0.3644], ["In", 0.2561, 0.5027, 0.3651], ["In", 0.5032, 0.2559, 0.3649], ["In", 0.7623, 0.0112, 0.3603], ["In", 0.4895, 0.7346, 0.3619], ["In", 0.7457, 0.4952, 0.3668], ["As", 0.125, 0.125, 0.3181], ["As", 0.375, 0.375, 0.3181], ["As", 0.125, 0.625, 0.3181], ["As", 0.375, 0.875, 0.3181], ["As", 0.625, 0.125, 0.3181], ["As", 0.875, 0.375, 0.3181], ["As", 0.625, 0.625, 0.3181], ["As", 0.875, 0.875, 0.3181], ["In", 0.0, 0.0, 0.2726], ["In", 0.25, 0.25, 0.2726], ["In", 0.0, 0.5, 0.2726], ["In", 0.25, 0.75, 0.2726], ["In", 0.5, 0.0, 0.2726], ["In", 0.75, 0.25, 0.2726], ["In", 0.5, 0.5, 0.2726], ["In", 0.75, 0.75, 0.2726], ["As", 0.125, 0.375, 0.2272], ["As", 0.375, 0.125, 0.2272], ["As", 0.125, 0.875, 0.2272], ["As", 0.375, 0.625, 0.2272], ["As", 0.625, 0.375, 0.2272], ["As", 0.875, 0.125, 0.2272], ["As", 0.625, 0.875, 0.2272], ["As", 0.875, 0.625, 0.2272], ["In", 0.0, 0.25, 0.1818], ["In", 0.25, 0.0, 0.1818], ["In", 0.0, 0.75, 0.1818], ["In", 0.25, 0.5, 0.1818], ["In", 0.5, 0.25, 0.1818], ["In", 0.75, 0.0, 0.1818], ["In", 0.5, 0.75, 0.1818], ["In", 0.75, 0.5, 0.1818], ["As", 0.125, 0.125, 0.1363], ["As", 0.375, 0.375, 0.1363], ["As", 0.125, 0.625, 0.1363], ["As", 0.375, 0.875, 0.1363], ["As", 0.625, 0.125, 0.1363], ["As", 0.875, 0.375, 0.1363], ["As", 0.625, 0.625, 0.1363], ["As", 0.875, 0.875, 0.1363], ["In", 0.0012, 0.996, 0.0928], ["In", 0.2548, 0.2463, 0.0928], ["In", 0.9883, 0.5113, 0.0897], ["In", 0.2548, 0.7455, 0.0916], ["In", 0.5002, 0.9971, 0.089], ["In", 0.7477, 0.2535, 0.0915], ["In", 0.4966, 0.5074, 0.0891], ["In", 0.7451, 0.7522, 0.0862], ["As", 0.1304, 0.3826, 0.0528], ["As", 0.3583, 0.1118, 0.0467], ["As", 0.12, 0.8638, 0.05], ["As", 0.3813, 0.6422, 0.0396], ["As", 0.6238, 0.38, 0.0457], ["As", 0.879, 0.1245, 0.0498], ["As", 0.6179, 0.8769, 0.0397], ["As", 0.8771, 0.6356, 0.0381], ["In", 0.0227, 0.2426, 0.0119], ["In", 0.2373, 0.9738, 0.9995], ["In", 0.0117, 0.7724, 0.9906], ["In", 0.2379, 0.5129, 0.0067], ["In", 0.4875, 0.246, 0.0107], ["In", 0.7335, 0.0373, 0.0038], ["In", 0.4838, 0.7754, 0.9839], ["In", 0.7768, 0.4728, 0.0012], ["O", 0.6756, 0.3892, 0.6062], ["O", 0.0669, 0.587, 0.6218], ["O", 0.9543, 0.3618, 0.6123], ["O", 0.6001, 0.6868, 0.7197], ["Hf", 0.2575, 0.9975, 0.7041], ["O", 0.48, 0.2631, 0.6065], ["O", 0.9034, 0.3571, 0.9917], ["B", 0.3218, 0.9231, 0.5243], ["O", 0.9404, 0.2871, 0.8311], ["O", 0.3849, 0.6894, 0.7808], ["B", 0.9197, 0.5299, 0.8884], ["B", 0.3234, 0.376, 0.9508], ["O", 0.4948, 0.0234, 0.9228], ["O", 0.8779, 0.3537, 0.7694], ["Hf", 0.7788, 0.7494, 0.5545], ["Hf", 0.3219, 0.5776, 0.5542], ["O", 0.9655, 0.3488, 0.696], ["O", 0.8735, 0.6786, 0.7802], ["Hf", 0.1074, 0.554, 0.9215], ["O", 0.7267, 0.5768, 0.8065], ["O", 0.7718, 0.5582, 0.7374], ["B", 0.7453, 0.6104, 0.8482], ["B", 0.0791, 0.1168, 0.9477], ["O", 0.3428, 0.2283, 0.5025], ["O", 0.0249, 0.3817, 0.5315], ["O", 0.3599, 0.4507, 0.5151], ["Hf", 0.6021, 0.3002, 0.6464], ["Hf", 0.2824, 0.4505, 0.7197], ["O", 0.0529, 0.7504, 0.7848], ["O", 0.308, 0.9302, 0.6539], ["O", 0.6255, 0.0592, 0.4658], ["B", 0.1136, 0.9307, 0.9211], ["B", 0.8321, 0.7938, 0.873], ["B", 0.0902, 0.0009, 0.7581], ["Hf", 0.8103, 0.3945, 0.7189], ["B", 0.383, 0.9827, 0.632], ["B", 0.8648, 0.1596, 0.5324], ["O", 0.6767, 0.7834, 0.6484], ["O", 0.0829, 0.0395, 0.9181], ["O", 0.7801, 0.1739, 0.9476], ["O", 0.1575, 0.9129, 0.746], ["Hf", 0.5391, 0.0907, 0.5943], ["O", 0.464, 0.209, 0.6794], ["O", 0.5876, 0.5983, 0.6293], ["O", 0.1705, 0.6855, 0.5705], ["Hf", 0.4164, 0.5511, 0.6432], ["Hf", 0.7078, 0.6272, 0.6815], ["O", 0.3762, 0.3186, 0.9206], ["O", 0.6215, 0.0966, 0.8007], ["O", 0.6445, 0.5859, 0.8713], ["Hf", 0.6184, 0.5107, 0.5713], ["B", 0.9117, 0.8768, 0.5097], ["O", 0.373, 0.085, 0.616], ["O", 0.4148, 0.6853, 0.8516], ["O", 0.1881, 0.2988, 0.7235], ["O", 0.9802, 0.6232, 0.8901], ["O", 0.0925, 0.0799, 0.7291], ["O", 0.4363, 0.6853, 0.5795], ["O", 0.134, 0.109, 0.9832], ["O", 0.6751, 0.087, 0.8687], ["O", 0.563, 0.6022, 0.517], ["O", 0.8604, 0.9098, 0.4703], ["B", 0.077, 0.4784, 0.5349], ["Hf", 0.843, 0.237, 0.6256], ["B", 0.9761, 0.6845, 0.7661], ["O", 0.7814, 0.7168, 0.8514], ["B", 0.4186, 0.6323, 0.8151], ["B", 0.4062, 0.9621, 0.931], ["O", 0.8024, 0.8148, 0.9112], ["O", 0.5703, 0.2759, 0.9109], ["O", 0.2245, 0.8155, 0.8247], ["O", 0.3369, 0.4, 0.6634], ["O", 0.968, 0.4424, 0.909], ["O", 0.868, 0.1859, 0.5709], ["O", 0.9173, 0.7547, 0.5167], ["B", 0.1543, 0.3358, 0.761], ["O", 0.5527, 0.15, 0.7385], ["O", 0.6305, 0.3896, 0.743], ["Hf", 0.7089, 0.9841, 0.5112], ["O", 0.3518, 0.6741, 0.5084], ["B", 0.8386, 0.255, 0.8438], ["Hf", 0.4446, 0.7158, 0.7198], ["B", 0.6906, 0.1221, 0.8317], ["O", 0.141, 0.3024, 0.6408], ["O", 0.8375, 0.7244, 0.6742], ["O", 0.6726, 0.8151, 0.4989], ["O", 0.2325, 0.4428, 0.9447], ["O", 0.8812, 0.8754, 0.9728], ["O", 0.0049, 0.6202, 0.7338], ["O", 0.3874, 0.926, 0.971], ["B", 0.96, 0.3123, 0.7922], ["O", 0.0173, 0.2101, 0.9441], ["O", 0.9546, 0.1354, 0.5093], ["O", 0.6696, 0.1604, 0.6222], ["O", 0.8017, 0.296, 0.8796], ["O", 0.2188, 0.1316, 0.6698], ["O", 0.0993, 0.6205, 0.9739], ["B", 0.4835, 0.3446, 0.9139], ["O", 0.7826, 0.1822, 0.8214], ["O", 0.8323, 0.5027, 0.6698], ["Hf", 0.8741, 0.2982, 0.9366], ["O", 0.4061, 0.8863, 0.5466], ["O", 0.2335, 0.86, 0.5122], ["Hf", 0.0961, 0.7561, 0.5203], ["O", 0.0626, 0.2934, 0.7775], ["B", 0.3752, 0.1282, 0.5185], ["O", 0.4413, 0.3992, 0.7377], ["O", 0.0248, 0.9091, 0.5089], ["O", 0.6197, 0.7813, 0.5673], ["O", 0.5685, 0.3864, 0.5314], ["O", 0.448, 0.8391, 0.4694], ["O", 0.3333, 0.9308, 0.9025], ["O", 0.3994, 0.73, 0.9258], ["O", 0.1208, 0.1278, 0.4793], ["O", 0.9106, 0.8561, 0.854], ["Hf", 0.3165, 0.2447, 0.6398], ["O", 0.4902, 0.9421, 0.6253], ["Hf", 0.513, 0.6236, 0.9051], ["O", 0.7554, 0.5925, 0.5625], ["O", 0.5955, 0.1353, 0.9854], ["O", 0.1116, 0.1791, 0.5491], ["O", 0.1331, 0.8789, 0.9563], ["O", 0.205, 0.6481, 0.893], ["O", 0.2658, 0.5885, 0.6186], ["O", 0.2001, 0.6271, 0.7414], ["Hf", 0.112, 0.3167, 0.5794], ["O", 0.4537, 0.5275, 0.8121], ["Hf", 0.0528, 0.8682, 0.8313], ["Hf", 0.6338, 0.1093, 0.925], ["Hf", 0.2326, 0.7714, 0.7688], ["Hf", 0.4236, 0.3248, 0.5502], ["O", 0.4618, 0.1484, 0.5436], ["Hf", 0.6806, 0.4197, 0.8875], ["O", 0.6424, 0.3716, 0.8339], ["O", 0.3246, 0.0328, 0.5097], ["O", 0.5565, 0.4415, 0.6802], ["O", 0.1255, 0.8731, 0.8861], ["B", 0.8059, 0.8846, 0.943], ["O", 0.381, 0.5744, 0.7037], ["O", 0.9494, 0.1531, 0.6544], ["O", 0.8208, 0.5211, 0.8683], ["O", 0.13, 0.6984, 0.4673], ["O", 0.0465, 0.573, 0.5167], ["O", 0.8372, 0.7937, 0.6068], ["O", 0.2172, 0.419, 0.7746], ["Hf", 0.0741, 0.2112, 0.6868], ["O", 0.7495, 0.2897, 0.6772], ["B", 0.7883, 0.6044, 0.775], ["O", 0.3658, 0.3708, 0.9881], ["B", 0.791, 0.7766, 0.6424], ["B", 0.108, 0.5885, 0.7235], ["O", 0.7233, 0.9633, 0.9463], ["O", 0.171, 0.4722, 0.5592], ["O", 0.3787, 0.0806, 0.7241], ["O", 0.8404, 0.9214, 0.54], ["O", 0.6229, 0.0026, 0.5577], ["B", 0.54, 0.4101, 0.7189], ["O", 0.7674, 0.149, 0.5117], ["O", 0.0455, 0.9968, 0.7948], ["O", 0.4867, 0.2387, 0.7965], ["Hf", 0.5324, 0.7765, 0.6171], ["Hf", 0.9882, 0.472, 0.6546], ["B", 0.5517, 0.16, 0.7797], ["O", 0.1242, 0.5089, 0.6956], ["O", 0.4323, 0.7219, 0.6602], ["Hf", 0.2905, 0.7817, 0.8826], ["B", 0.1617, 0.621, 0.6052], ["O", 0.7499, 0.4213, 0.9423], ["O", 0.5839, 0.6625, 0.9536], ["O", 0.28, 0.2919, 0.5836], ["Hf", 0.5329, 0.3923, 0.7949], ["O", 0.4376, 0.4744, 0.5874], ["Hf", 0.4988, 0.7598, 0.5215], ["B", 0.464, 0.1485, 0.714], ["O", 0.5112, 0.4556, 0.9092], ["O", 0.3388, 0.8419, 0.729], ["B", 0.0659, 0.1497, 0.5145]]}, "definitions": "The barrier for holes is the channel's valence edge less the insulator's, and that for electrons is the insulator's conduction edge less the channel's. By our own rule, the glass's valence edge passes over one filled level for every 20 anions, which in oxides usually puts it 0.2 to 0.7 eV under the highest, and with nitrogen can put it further. Its conduction edge passes over up to as many empty levels that are spread over fewer than ten atoms.", "run_times": ["r²SCAN and HSE06 on the channel's crystal in our DFT code (8 atoms): 52 s on 16 vCPUs (AMD EPYC).", "melt, quench and vibrations of the glass with PET-MAD, 6 runs (110 atoms): 899 to 1,088 s each on 4 vCPUs (Intel Xeon).", "r²SCAN relaxation of the glass in our DFT code, 6 runs (110 atoms): 247 to 1,365 s each on 16 vCPUs (AMD EPYC, Intel Xeon).", "levels of the glass in our DFT code, once with HSE06 and twice with dielectric-dependent PBE0, 6 runs (110 atoms): 320 to 625 s each on 16 vCPUs (AMD EPYC, Intel Xeon).", "melt and quench of the insulator on the channel with PET-MAD, 10 runs (265 atoms): 1,028 to 1,504 s each on 16 vCPUs (AMD EPYC).", "r²SCAN relaxation of the stack in our DFT code, 10 runs (265 atoms): 371 to 854 s each on 16 vCPUs (AMD EPYC, Intel Xeon)."]}